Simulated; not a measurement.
{"formula": "Ba5V3O12F", "space_group": "P6_3/m", "property": "point defect", "of": {"defect": "Mo on V's site"}, "method": {"name": "r²SCAN supercell at one k-point, searched from several starting structures in PBEsol, relaxed in VASP, given its energies by single points in our DFT code, corrected for its size, and set against HSE06's band edges", "program": "VASP 6.6.1 for the supercells' structures, with our DFT code for their energies, our DFT code for the band edges and the permittivity, and pydefect 0.10.1 for the correction", "known_error": "Twenty donors' levels were 0.15 eV from measured ones on average, but the seven deeper than 0.1 eV were 0.4 off and the worst 1.4; formation energies were 0.5 eV off for Schottky and Frenkel pairs, nearly all in halides, and a like calculation of neutral oxygen vacancies was 0.8 eV off. All those tests but the oxygen vacancies' had VASP's energies for the supercells, and not our DFT code's. The cells weren't relaxed again in our DFT code, which would usually change the energies only slightly. A capture's relaxation and emission peak are more sensitive to that."}, "notes": ["Charges from +1 to −1 were calculated, in a supercell of 84 atoms whose images lie 10.4 Å apart. There, at one mean-value k-point, away from Γ, VASP relaxed twelve defect structures with PBEsol, and then, with r²SCAN, the best at each charge that the defect held. A relaxation stops, often at its first step in the second functional, once it is predicted to gain under 4 meV more in the first or 8 meV in the second, and that gain is counted. One that runs out of steps may have up to 50 meV left. The size correction (after Kumagai and Oba) uses a static permittivity of 10.0 to 10.6 by axis.", "The remaining notes are on the crystal's structure and ground state.", "In our tests on thirteen oxides of pentavalent V, the gap in r²SCAN was from 13% narrower than the measured one to 30% wider, and more often wider."], "caution": "Some of these results are doubtful; see the notes after them.", "values": {"host_band_gap_eV": 5.68, "stable_charges": [1, 0, -1], "transition_levels": [{"charges": "+1/0", "above_valence_band_eV": 4.35, "below_conduction_band_eV": 1.34}, {"charges": "0/-1", "above_valence_band_eV": 5.28, "below_conduction_band_eV": 0.4}], "formation_energy_with_fermi_level_at_valence_band_top_eV": {"+1": -3.8, "0": 0.55, "-1": 5.83}, "formation_energy_with_fermi_level_in_mid_gap_eV": -0.96, "growth_for_these_energies": {"favours_the_defect": "most", "chemical_potentials_from_elements_at_0_K_eV": {"Mo": -0.26, "V": -2.83}, "in_equilibrium_with": ["solid BaF₂ from the Materials Project", "solid Ba₂MoO₅ (structure by analogy)", "solid BaMoO₃ from the Materials Project"]}, "unpaired_electrons": {"+1": 0, "0": 1, "-1": null}, "capture_of_a_carrier": {"charge_before": 0, "captures": "hole", "zero_phonon_line_eV": 4.35, "relaxation_energy_eV": 1.44, "mean_phonon_energy_meV": 63, "huang_rhys_factor": 22.9, "classical_barrier_to_nonradiative_capture_eV": 1.47, "emission_peak_if_radiative_eV": 2.91, "emission_width_at_300_K_eV": 0.77}}, "structure": {"cell": {"a": 10.448, "c": 7.871}, "sites": [["Ba", "4f", "1/3", "2/3", 0.0006], ["Ba", "6h", 0.0151, 0.2552, 0.25], ["V", "6h", 0.4015, 0.3677, 0.25], ["O", "6h", 0.1549, 0.6739, 0.25], ["O", "6h", 0.5339, 0.1249, 0.25], ["O", "12i", 0.0918, 0.3466, 0.5765], ["F", "2a", 0, 0, 0.25]], "relaxed_in": "r²SCAN", "starting_structure": "a calculated one from the Materials Cloud three-dimensional crystals database, as copied in the data set Massive Atomic Diversity"}, "ground_state": {"method": "r²SCAN", "program": "our DFT code", "energy_above_hull_meV_per_atom": 0, "magnetic_order": "none"}, "notes_on_the_results": {"notes": ["Aligned by the mean electrostatic potential, HSE06's valence-band top lies 0.71 eV below r²SCAN's, and its conduction-band bottom 0.56 eV above r²SCAN's, whose gap is 4.41 eV with the supercell's settings. Unless it is said below, a deep level stays put while those edges move, so its depth changes by that edge's shift.", "The formation energies and levels are from single points in our DFT code with r²SCAN, at the same k-point, on the structures that VASP relaxed: the perfect cell's and the defect's at charges of +1, 0 and −1. The elements' energies are our DFT code's too, as the chemical potentials are. The structures, the spins, the orbitals that decide which states count and the relaxation that follows a capture are VASP's. So are r²SCAN's own gap and band edges above, and the energy by which the perfect crystal traps a carrier, which therefore compares only roughly with the energies here.", "At a charge of +1, it has 4 O at 1.76 Å, where V had 4 O at 1.71 Å. At a charge of 0, with one unpaired electron and 77% of the atoms' spin on one Mo, it has 4 O at 1.82 Å, where V had 4 O at 1.71 Å. At a charge of −1, it has 4 O at 1.84 to 1.88 Å, where V had 4 O at 1.71 Å.", "At a charge of 0 the defect can capture a hole from the valence-band top, which frees 4.35 eV. The atoms then move, by 5.2 amu^½ Å in mass-weighted distance, and give 1.44 eV to phonons, so the emission peaks at 2.91 eV. Of that relaxation, 0.30 eV is the correction for the cell's size, mostly for the ions' polarisation beyond it. The motion and its forces are only those within the cell. By the forces that set off that motion, the phonons' mean energy is 63 meV, and so the Huang–Rhys factor is 23. That makes the band 0.71 eV wide at half its height in the cold, and 0.77 eV at 300 K. The two states' parabolas cross 1.5 eV up, which is the classical barrier to capture without light. Any error in HSE06's gap passes into these energies. Stiff modes rule the phonons' mean energy, so the Huang–Rhys factor is a lower bound. This isn't the light of a transition within Mo's own d or f shells, which wasn't calculated. The hole is taken from its band's edge, though by this method it first traps itself in this crystal, by 0.62 eV, which would lower the zero-phonon line by as much. In our tests in GaN, this method's emission peaks were 0.15 to 0.9 eV too low.", "Where Mo has a partly filled d or f shell, its levels are less sure, since r²SCAN misplaces such a shell. At a charge of −1 a state with two unpaired electrons lay lowest in PBEsol, but had some of its charge in a band. So the one that was kept, with no unpaired electrons, may be an excited state, and that charge more stable than it seems.", "F₂ and O₂ are taken as no richer than at 1000 K and 1 bar, and all else is at 0 K. With the Fermi level less than 3.80 eV above the valence-band top its energy is below zero, so it would form until it had pushed the Fermi level back.", "The level (0/−1) lies inside r²SCAN's own conduction band, and would leave the gap if it moved with that edge to HSE06's. By this method, the last electron at a charge of −1 is bound hardly more deeply, if at all, than one that traps itself in the perfect crystal, which gains 0.89 eV with its self-interaction avoided. So it may belong or pass to the host, and that charge may not be stable. Each charge's spin was chosen at a k-point that splits degenerate levels, and in PBEsol unless another came close there, so a higher one may be the true one. Only the nearest neighbours are listed, so longer bonds may be left out. In such a compound of V, HSE06's gap may be too wide as well as too narrow, and the levels' depths err with it. The edges' error also passes into the formation energies of charged states, and of those with a shallow or localised carrier."]}, "run_times": {"this_property": ["Our DFT code, r²SCAN single point (42 atoms, 3×3×3 k-mesh): 34 s on 4 vCPUs (Intel Xeon).", "Our DFT code, HSE06 single point with band energies (42 atoms, 12 k-points, bands at 2 k-points): 5.6 min on 16 vCPUs (Intel Xeon).", "Our DFT code, r²SCAN single point with band energies (42 atoms, 36 k-points, bands at 4 k-points): 8 s on 16 vCPUs (AMD EPYC).", "Our DFT code, r²SCAN DFPT Γ-point phonons, permittivity and Born charges with their ground state (42 atoms, 3×3×3 k-mesh, further k-points of its own for the field's response): 3.0 min on 16 vCPUs (AMD EPYC).", "pydefect, finite-size charge corrections, 14 runs: 2 to 3 s each on 4 vCPUs, summing to 32 s.", "Our DFT code, r²SCAN single point, 4 runs (84 atoms, 1 k-point): from 40 s (charged cell) to 3.0 min (spin-polarised) on 4 vCPUs (Intel Xeon), summing to 6.9 min.", "Its runs, timed or not, include those on the perfect crystal, and any on an element, but not those behind its hull of competing phases."]}}